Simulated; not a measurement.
{"formula": "Cu2PdSe3", "space_group": "C2/m", "property": "relaxed structure and formation energy", "method": {"name": "r²SCAN", "program": "dft", "known_error": "On compounds other than oxides and halides in our tests, it missed measured formation enthalpies by 0.06 eV per atom and volumes by 1.6% on average. Its competing phases and elements may have used any of our builds. Put on one zero, their energies agreed within 0.13 meV per atom in nine of ten, but about one magnetic run in fifty ended in another state."}, "notes": ["A learned potential took the relaxation's first steps, and DFT finished it. No distortion of lower symmetry was looked for, except any that an order of spins or orbitals brings, so the crystal may be unstable against one.", "The hull is built from a list of measured and predicted phases of these elements, in the same method. Most of those were relaxed by a learned potential and then loosely by DFT, which in a few left the potential's cell as it was.", "In our tests the cohesive energies of 22 transition metals missed by 0.4 eV per atom on average, and a compound carries its elements' errors in proportion.", "The states at the Fermi level are averaged over about 0.1 eV.", "A label such as Cu1 counts that element's sites, in the structure's order.", "The formation energy is relative to fcc Cu, fcc Pd (ferromagnetic in r²SCAN, unlike the real metal; the moments lower that metal by about 10 meV per Pd atom) and trigonal Se.", "Our list of phases has no other structure of this formula, so none was compared."], "values": {"formation_energy_eV_per_atom": -0.194, "energy_above_hull_meV_per_atom": 72, "cohesive_energy_eV_per_atom": 3.44, "band_gap_eV": 0.0, "states_at_fermi_level_per_eV_per_atom": 0.69, "unenhanced_sommerfeld_coefficient_mJ_per_K2_per_mol_of_atoms": 1.63, "density_g_per_cm3": 6.75, "volume_Å3_per_atom": 19.3, "magnetic_order": "none", "dimensions_of_bonding": 3, "is_polar": false, "nearest_neighbours_Å": {"Cu–Se": 2.38, "Pd–Se": 2.54}, "neighbours": {"Cu1": "4 Se (2 at 2.38 and 2 at 2.41 Å), 1 Cu at 2.53 Å and 2 Pd at 3.05 Å [CuSe₄ tetrahedron, angles 106 to 117°]", "Cu2": "4 Se (2 at 2.38 and 2 at 2.50 Å), 2 Cu at 2.53 Å and 1 Pd at 2.71 Å [CuSe₄ tetrahedron, angles 99 to 118°]", "Pd": "6 Se at 2.54 to 2.75 Å and 3 Cu (1 at 2.71 and 2 at 3.05 Å) [PdSe₆ octahedron, angles 79 to 99°]", "Se1": "2 Cu at 2.41 Å and 2 Pd at 2.54 Å", "Se2": "3 Cu (1 at 2.38 and 2 at 2.50 Å) and 3 Pd (1 at 2.58 and 2 at 2.75 Å)", "Se3": "3 Cu at 2.38 Å and 1 Pd at 2.63 Å"}, "shortest_distances_of_other_pairs_Å": {"Pd–Pd": 3.8}, "lowest_mixture_of_other_formulas": [{"formula": "CuSe", "space_group": "P-3m1", "share_of_atoms": 0.667, "formation_energy_eV_per_atom": -0.203, "structure_is_from": "our own calculations"}, {"formula": "PdSe", "space_group": "P4_2/m", "share_of_atoms": 0.333, "formation_energy_eV_per_atom": -0.389, "structure_is_from": "the Materials Project"}], "energy_above_that_mixture_meV_per_atom": 72}, "structure": {"cell": {"a": 18.727, "b": 3.796, "c": 6.545, "beta": 95.52}, "sites": [["Cu", "4i", 0.0402, 0, 0.1664], ["Cu", "4i", 0.29, 0, 0.569], ["Pd", "4i", 0.3455, 0, 0.9677], ["Se", "4i", 0.0888, 0, 0.8378], ["Se", "4i", 0.2461, 0, 0.2147], ["Se", "4i", 0.4169, 0, 0.641]], "relaxed_in": "r²SCAN", "before_relaxation": {"source": "a calculated one from the Alexandria database", "space_group": "C2/m", "cell": {"a": 18.788, "b": 3.848, "c": 6.556, "beta": 95.29}, "sites": [["Cu", "4i", 0.0419, 0, 0.1666], ["Cu", "4i", 0.2897, 0, 0.5726], ["Pd", "4i", 0.3476, 0, 0.9687], ["Se", "4i", 0.088, 0, 0.8327], ["Se", "4i", 0.2469, 0, 0.2132], ["Se", "4i", 0.4177, 0, 0.6357]]}}, "notes_on_the_results": {"notes": ["Through its 4 Se, Cu1 shares edges with 1 Cu and 2 Pd, and corners with 4 Cu (Cu–Se–Cu 106 to 113°) and 2 Pd. Through its 4 Se, Cu2 shares a face with 1 Pd, edges with 2 Cu, and corners with 4 Cu (Cu–Se–Cu 99 to 113°) and 7 Pd. Through its 6 Se, Pd shares a face with 1 Cu, edges with 2 Cu and 4 Pd, and corners with 9 Cu.", "No lower state came from starting with parallel or opposed spins."]}, "run_times": {"relaxation_and_ground_state": ["The learned potential PET-MAD, first guess at the structure, which DFT may not use (12 atoms): 13 s on 4 vCPUs (AMD EPYC).", "r²SCAN single point, 5 runs (12 atoms): from 21 s (144 k-points, light settings) to 56 s (200 k-points, light settings) on 4 vCPUs (Intel Xeon), summing to 2.6 min.", "r²SCAN single point, 9 runs: from 15 s (12 atoms, 144 k-points, spin-polarised, light settings) to 1.8 min (24 atoms, 100 k-points, spin-polarised, light settings) on 16 vCPUs, summing to 7.4 min.", "r²SCAN relaxation (12 atoms, 160 k-points, 6 steps): 19 s on 16 vCPUs (Intel Xeon).", "r²SCAN single point with band energies (12 atoms, 225 k-points, bands at 282 k-points): 63 s on 16 vCPUs (Intel Xeon).", "Together these used 2.5 vCPU-hours."]}}